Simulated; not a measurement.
{"formula": "CaS", "space_group": "Fm-3m", "property": "the electronic permittivity and Born charges in a chosen functional, on the same structure", "method": {"name": "the electrons' response, starting from the crystal as relaxed in r²SCAN", "program": "our DFT code", "settings": {"functional": "pbesol"}, "run_in": "PBEsol", "as_run": ["Our DFT code calculated the response to a field by perturbation theory in PBEsol, on the structure from r²SCAN."], "by_quantity": ["birefringence: PBEsol, on the structure from r²SCAN, of the electrons alone, at long wavelengths; in size", "electronic permittivity: PBEsol, on the structure from r²SCAN", "refractive index: PBEsol, on the structure from r²SCAN, of the electrons alone, at long wavelengths"], "in_general": "Perturbation theory in the chosen functional, with no U, gives the electrons' response to a uniform field, with local fields and exchange and correlation. The structure and magnetic order stay the ground state's, so a difference between functionals is the electrons' alone. Against about 20 crystals' measurements, the mean permittivity in PBEsol was typically 10% high, in r²SCAN 4% high and in HSE06 2% off, more at narrow gaps. Our DFT code, or in a repeat VASP, gives the permittivity and the Born charges, and our own scripts impose the crystal's symmetry and the charges' sum rule, and take square roots for the indices."}, "notes": ["Our DFT code calculated the response to a field by perturbation theory in PBEsol, on the structure from r²SCAN."], "structure": {"cell": {"a": 5.696}, "sites": [["Ca", "4a", 0, 0, 0], ["S", "4b", 0.5, 0.5, 0.5]], "relaxed_in": "r²SCAN", "starting_structure": "a measured one from the Crystallography Open Database"}, "values": {"electronic_permittivity_in_PBEsol": 5.12, "refractive_index_in_PBEsol": 2.264, "birefringence_in_PBEsol": 0}, "notes_on_the_results": {"notes": ["Electronic permittivity ε∞, with the ions held: 5.12. Well below the gap and above the vibrations, the mean gives a refractive index of 2.264.", "Born charges in e, as means over directions: Ca +2.36, S −2.36."]}, "run_times": {"this_calculation": ["Our DFT code, PBEsol single point (2 atoms, 6×6×6 k-mesh): 1 s on 4 vCPUs (AMD EPYC).", "Our DFT code, PBEsol DFPT permittivity and Born charges with their ground state (2 atoms, 6×6×6 k-mesh, 6×6×6 k-mesh for the field's response in a reduced basis): 8 s on 4 vCPUs (Intel Xeon).", "Together these used 36 vCPU-seconds."]}}